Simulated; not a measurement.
{"formula": "Cu3VO4", "space_group": "I-42m", "property": "Bader charges", "method": {"name": "r²SCAN, with Bader's analysis of the density", "program": "our DFT code", "known_error": "In our tests on over 100 crystals, our DFT code's and VASP's mean charges of an element differed by 0.01 e in the median, and by about 0.3 e at most, in perchlorates, where our DFT code's match a calculation with all the electrons."}, "notes": ["A Bader charge is not an oxidation state: in a salt it's usually smaller, and in an alloy it also counts how the atoms share the space.", "Our own script averages the atoms' charges, and gives any maximum of the density on a bond between two like atoms of a non-metal or metalloid to those atoms.", "The remaining notes are on the crystal's structure and ground state.", "A real form can lie above another if it is made at high pressure or temperature. DFT can also misrank two forms, as r²SCAN puts rutile above anatase, and hcp Co above bcc.", "r²SCAN binds monovalent Cu in oxides too weakly against divalent Cu and the metal, by about 0.1 eV for each Cu atom in our test against measurement. So it makes Cu₂O unstable against CuO and Cu, though the real one is stable.", "r²SCAN puts Cu's and Ag's filled d levels too high, so such a compound's gap is typically 0.8 to 1.5 eV too narrow, and can close."], "caution": "The crystal's structure or ground state is in some doubt; see the notes after the results.", "structure": {"cell": {"a": 4.534, "c": 8.929}, "sites": [["Cu", "2a", 0, 0, 0], ["Cu", "4d", 0, 0.5, 0.25], ["V", "2b", 0, 0, 0.5], ["O", "8i", 0.2242, 0.2242, 0.3866]], "relaxed_in": "r²SCAN", "starting_structure": "a calculated one from the Materials Project"}, "values": {"mean_charges_e": {"Cu": 0.83, "V": 2.12, "O": -1.15}, "mean_basin_volumes_Å3": {"Cu": 12.0, "V": 7.7, "O": 12.0}}, "ground_state": {"method": "r²SCAN", "program": "our DFT code", "energy_above_hull_meV_per_atom": 53, "magnetic_order": "none"}, "notes_on_the_results": {"notes": ["The remaining notes are on the crystal's structure and ground state.", "Another structure of this formula, one built by analogy with a form of Ag₃VO₄, in space group C2/c, lies 24 meV per atom below the crystal."]}, "run_times": {"this_property": ["Our DFT code, r²SCAN single point with Bader charges (8 atoms, 432 k-points): 37 s on 4 vCPUs (Intel Xeon)."]}}